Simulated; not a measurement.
{"formula": "Na3TlCl6", "space_group": "C2", "property": "electric field gradients and quadrupole couplings", "method": {"name": "r²SCAN+rVV10", "program": "dft", "known_error": "In our tests on 74 crystals, 83 quadrupole couplings of various elements lay typically 10% from the measured ones, and within 25% four times in five, though small ones can be far off."}, "notes": ["The gradients are for atoms at rest. Vzz is the tensor's principal value of largest size. A coupling is the size of eQVzz/h, for the isotope's tabulated quadrupole moment Q (Stone, IAEA, INDC(NDS)-0833, 2021). A site's number counts its element's sites in the structure's order.", "Spin–orbit coupling is left out, which can move the gradients at and beside Tl. In our tests it moved some heavy elements' by next to nothing, and Bi's in Bi₂Se₃ by over half.", "We haven't compared a gradient at Tl with measurement, so the known error doesn't cover it.", "The remaining notes are on the crystal's structure and ground state.", "The gap of a halide in r²SCAN+rVV10 is typically 25 to 35% too narrow, by our tests."], "values": {"sites": {"Na1": {"Vzz_1e21_V_per_m2": 0.34, "asymmetry": 0.28, "isotope": "23Na", "quadrupole_coupling_size_MHz": 0.858, "highest_NQR_line_MHz": 0.435}, "Na2": {"Vzz_1e21_V_per_m2": -0.22, "asymmetry": 0.71, "isotope": "23Na", "quadrupole_coupling_size_MHz": 0.546, "highest_NQR_line_MHz": 0.295}, "Na3": {"Vzz_1e21_V_per_m2": -0.33, "asymmetry": 0.37, "isotope": "23Na", "quadrupole_coupling_size_MHz": 0.834, "highest_NQR_line_MHz": 0.426}, "Tl": {"Vzz_1e21_V_per_m2": -4.26, "asymmetry": 0.28}, "Cl1": {"Vzz_1e21_V_per_m2": 11.5, "asymmetry": 0.26, "Vzz_axis": "towards a neighbouring Tl", "isotope": "35Cl", "quadrupole_coupling_size_MHz": 22.6, "highest_NQR_line_MHz": 11.4}, "Cl2": {"Vzz_1e21_V_per_m2": 12.7, "asymmetry": 0.22, "Vzz_axis": "towards a neighbouring Tl", "isotope": "35Cl", "quadrupole_coupling_size_MHz": 25.0, "highest_NQR_line_MHz": 12.6}, "Cl3": {"Vzz_1e21_V_per_m2": 13.2, "asymmetry": 0.05, "Vzz_axis": "along its bonds to Na and Tl", "isotope": "35Cl", "quadrupole_coupling_size_MHz": 26.0, "highest_NQR_line_MHz": 13.0}}}, "structure": {"cell": {"a": 6.836, "b": 11.711, "c": 6.74, "beta": 109.97}, "sites": [["Na", "2a", 0, 0, 0], ["Na", "2a", 0, 0.3305, 0], ["Na", "2b", 0, 0.4932, 0.5], ["Tl", "2a", 0, 0.6681, 0], ["Cl", "4c", 0.2337, 0.509, 0.2387], ["Cl", "4c", 0.2315, 0.6647, 0.7653], ["Cl", "4c", 0.2403, 0.8275, 0.2346]], "relaxed_in": "r²SCAN+rVV10", "starting_structure": "a calculated one, made by putting other elements into a structure from the Materials Project or the Crystallography Open Database and relaxing it with the learned potential PET-OMat"}, "ground_state": {"method": "r²SCAN+rVV10", "program": "dft", "energy_above_hull_meV_per_atom": 4, "magnetic_order": "none"}, "notes_on_the_results": {"notes": ["By Löwdin's projections, Cl1's p orbital along the axis of Vzz holds 1.70 electrons, and the two across it 1.93 each on average; Cl2's p orbital along the axis of Vzz holds 1.68 electrons, and the two across it 1.93 each on average; Cl3's p orbital along the axis of Vzz holds 1.71 electrons, and the two across it 1.94 each on average. These counts move charge from anions to cations, so they compare only between sites with like neighbours, and to about 0.03 electron. In our tests such counts followed large changes of a gradient, but not always those of about 10%."]}, "run_times": {"this_property": ["r²SCAN+rVV10 single point with electric field gradients (10 atoms, 180 k-points): 18 s on 16 vCPUs (Intel Xeon).", "r²SCAN+rVV10 single point (10 atoms, 180 k-points): 15 s on 16 vCPUs (Intel Xeon).", "Together these used 8.8 vCPU-minutes."]}}